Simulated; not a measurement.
{"formula": "CuCoO2", "space_group": "R-3m", "property": "refractive index and optical absorption", "method": {"name": "r²SCAN+U by independent particles, moved to HSE06's gap, without excitons, local fields, phonons or spin–orbit coupling", "program": "dft"}, "notes": ["The onsets share the error of HSE06's gap. In our tests on eight compounds of Cr, Fe, Co or Ni without moments, HSE06's gap was always wider than the measured one, by 0.5 to 2.3 eV, about as much as it lay above plain r²SCAN's.", "Coordinates of k are in the reciprocal axes of the conventional cell.", "The remaining notes are on the crystal's structure and ground state.", "r²SCAN+U puts Cu's and Ag's filled d levels too high, so such a compound's gap is typically 0.8 to 1.5 eV too narrow, and can close."], "caution": "Some of these results are doubtful; see the notes after them.", "structure": {"cell": {"a": 2.837, "c": 16.889}, "sites": [["Cu", "3a", 0, 0, 0], ["Co", "3b", 0, 0, 0.5], ["O", "6c", 0, 0, 0.1088]], "relaxed_in": "r²SCAN+U (U = 2.3 eV on Co)", "starting_structure": "a calculated one from the Materials Project"}, "values": {"refractive_index_at_long_wavelengths": 2.72, "electronic_permittivity": 7.41, "refractive_index_at_589_nm": 2.98, "refractive_index_at_589_nm_by_polarisation": {"across c": 3.06, "along c": 2.82}, "birefringence_at_long_wavelengths": 0.171, "birefringence_at_589_nm": 0.238, "abbe_number": null, "onset_of_direct_absorption_at_1_per_μm_eV": 3.21, "onset_above_band_gap_eV": 0.79, "onset_of_direct_absorption_at_10_per_μm_eV": 3.22, "direct_absorption_at_589_nm_per_μm": 0, "efficiency_of_an_ideal_solar_cell_0.5_μm_thick_by_direct_absorption_percent": 2.0}, "ground_state": {"method": "r²SCAN+U", "program": "dft", "energy_above_hull_meV_per_atom": 0, "magnetic_order": "none"}, "notes_on_the_results": {"notes": ["The shift to HSE06's gap, of 1.21 eV, is probably set by d or f levels. It would then be false for the other transitions, and this spectrum far from the real one.", "Every transition is moved up by 1.21 eV, which makes the least direct gap 3.21 eV, as in HSE06. The band gap in HSE06 is 2.43 eV, and without phonons nothing is absorbed between the two.", "The transition across r²SCAN+U's least direct gap, at a point near k = (0.01, 0.4, 0.93), is allowed: its Kane energy 2|p|²/m is 1.06 eV, as a mean over polarisations (1.6 across c and 0.00 along c).", "Some polarisation reaches 1 per μm at 3.21 eV, and at 3.32 eV all of them do, a spread of 0.11 eV. By axis, it is first reached at 3.21 eV across c and 3.32 eV along c.", "Up to 10 eV, the mean ε₂, smoothed by 0.1 eV, has peaks of 13 at 3.5 eV, 14 at 4.8 eV and 7.5 at 8.1 eV.", "The mean index rises by 0.2610 from 656 to 486 nm, for an Abbe number of 7.6, which doesn't count, since with phonons the crystal would absorb some of that light across its indirect gap.", "Sunlight (AM1.5G) offers 7.2 mA/cm² above the band gap of 2.43 eV, of which a film 500 nm thick on a mirror, with no reflection at its front, absorbs 1.0 by direct transitions. With only the radiative loss of a perfect absorber with that gap, a film's efficiency would be 2.0%. With so indirect a gap a real film also absorbs with a phonon's help, as silicon does, and could be far more efficient.", "If this gap lies between the filled and the empty d levels of Co, HSE06 may overstate it, since in pyrite it sets such levels over 1 eV farther apart than GW does (Zhang and Jiang, 2021, Front. Chem. 9, 747972). The onsets would then be too high, and the index too low.", "The remaining notes are on the crystal's structure and ground state.", "One compound that might be among its lowest competing phases, Cu₅Co₁₉O₃₂ (structure by analogy, space group R3m, with 56 atoms in its primitive cell), went uncalculated, so the energy above the hull may be too low."], "on_the_method": {"known_error": "In our test on pyrite, in which so large a shift was set by d levels, this method put the edge of absorption over 1 eV too high."}}, "run_times": {"this_property": ["HSE06 single point with band energies (4 atoms, 400 k-points, bands at 7 k-points): 10 s on 16 vCPUs (Intel Xeon).", "r²SCAN+U single point with independent-particle optics (4 atoms, 1,323 k-points, 40 bands, k·p interpolation between the k-points): 29 s on 4 vCPUs (Intel Xeon).", "r²SCAN+U single point with independent-particle optics (4 atoms, 1,323 k-points, 1 k-point for the optics, 12 empty bands): 12 s on 4 vCPUs (Intel Xeon).", "Together these used 5.4 vCPU-minutes."]}}